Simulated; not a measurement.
{"formula": "Rb2PtBr2Cl4", "space_group": "I4/mmm", "property": "band gap", "method": {"name": "HSE06, without phonons or spin–orbit coupling, but for the values that name the coupling", "program": "dft", "known_error": "We have no test on such crystals, and in our tests on nine compounds of Pd, Pt or Ir without moments, none an oxide, fluoride or chloride, HSE06 missed the measured gap by 0.3 eV on average, either way."}, "notes": ["If this gap lies between the filled and the empty d levels of Pt, excitations within that shell can absorb light far below it.", "The change that spin–orbit coupling makes to the gap is from HSE06 made self-consistent with it.", "Coordinates of k are in the reciprocal axes of the conventional cell."], "structure": {"cell": {"a": 7.132, "c": 9.87}, "sites": [["Rb", "4d", 0, 0.5, 0.25], ["Pt", "2a", 0, 0, 0], ["Br", "4e", 0, 0, 0.2511], ["Cl", "8h", 0.2314, 0.2314, 0]], "relaxed_in": "r²SCAN+rVV10", "starting_structure": "a calculated one from the Alexandria database"}, "values": {"band_gap_eV": 2.5, "gap_type": "indirect", "valence_top_at": "Γ", "conduction_bottom_at": "zone-boundary point k = (0, 0, 1)", "least_direct_gap_eV": 2.66, "least_direct_gap_at": "zone-boundary point k = (0, 0, 1)", "band_gap_with_spin_orbit_eV": 2.43, "least_direct_gap_with_spin_orbit_eV": 2.48}, "ground_state": {"method": "r²SCAN+rVV10", "program": "dft", "energy_above_hull_meV_per_atom": 4, "band_gap_eV": 1.64, "band_gap_with_spin_orbit_eV": 1.49, "magnetic_order": "none"}, "run_times": {"this_property": ["HSE06 single point with band energies (9 atoms, 75 k-points, bands at 5 k-points): 17 s on 16 vCPUs (Intel Xeon).", "HSE06 single point (9 atoms, 16 k-points): 6 s on 16 vCPUs (Intel Xeon).", "HSE06+SOC single point (9 atoms, 16 k-points): 50 s on 16 vCPUs (Intel Xeon).", "Together these used 19 vCPU-minutes."]}}